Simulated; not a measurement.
{"formula": "MgHg2Se3", "space_group": "Imm2", "property": "electronic permittivity and Born charges", "method": {"name": "HSE06 perturbation theory, with the ions held, on the structure from r²SCAN+rVV10", "program": "dft", "known_error": "In our tests of HSE06 on 19 crystals without moments, the electronic permittivity was typically 2% from the measured one, and at worst 35% too low."}, "notes": ["The structure's stability wasn't tested in HSE06.", "The values leave out spin–orbit coupling."], "caution": "Some of these results are doubtful; see the notes after them.", "values": {"electronic_permittivity": null, "refractive_index": null, "principal_refractive_indices": null, "birefringence": null, "reflectance_below_the_gap": null, "electronic_polarisability_Å3_per_formula_unit": null, "electronic_permittivity_tensor": null, "born_charges_e": null}, "structure": {"cell": {"a": 4.312, "b": 12.858, "c": 6.047}, "sites": [["Mg", "2a", 0, 0, 0], ["Hg", "4d", 0, 0.3346, 0.0052], ["Se", "2b", 0, 0.5, 0.271], ["Se", "4d", 0, 0.162, 0.2475]], "relaxed_in": "r²SCAN+rVV10", "starting_structure": "a calculated one from the Alexandria database"}, "ground_state": {"method": "r²SCAN+rVV10", "program": "dft", "energy_above_hull_meV_per_atom": 36, "magnetic_order": "none"}, "notes_on_the_results": {"notes": ["The numbers that follow are only as calculated, and are too unsure to count as results. The response to a field didn't converge with the k-points of our usual mesh, and no finer one was run.", "Electronic permittivity ε∞, with the ions held: 7.16 along a, 6.80 along b and 6.71 along c, with a mean of 6.89. Well below the gap and above the vibrations, the mean gives a refractive index of 2.624, and the birefringence is 0.085.", "Born charges in e, as means over directions: Mg +1.94 (principal values +1.76, +1.98 and +2.10), Hg +2.75, Se1 −2.37 (principal values −2.54, −2.49 and −2.09), Se2 −2.54.", "Where the gap without exact exchange is narrow or closed, as it is here, HSE06's electronic permittivity can be far off.", "The remaining notes are on the crystal's structure and ground state.", "In r²SCAN+rVV10, a gap as narrow as this crystal's is often half the real one, or less."]}, "run_times": {"this_property": ["HSE06 single point (6 atoms, 48 k-points): 45 s on 16 vCPUs (Intel Xeon).", "HSE06 DFPT permittivity and Born charges with their ground state (6 atoms, 48 k-points): 7.9 min on 16 vCPUs (AMD EPYC).", "Together these used 2.3 vCPU-hours."]}}